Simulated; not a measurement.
{"material": "amorphous SiO₂/largely crystalline HfO₂ with an oxide layer of 50% Ba and 50% Rb", "family": "dipole layers between amorphous silica and largely crystalline hafnia", "design": {"dopant": "Ba", "codopant": "Rb", "share": 50}, "added_cations_1e14_per_cm2": {"Ba": 3.63, "Rb": 3.63}, "method": "Learned potentials made this structure. NEP89 quenched the two films, and PET-MAD relaxed them, and then, with every mass set to 25 u, melted the middle of the stack at 5000 K, held it at 3200 K for 4.5 ps, cooled it to 1400 K in 9 ps and then to 100 K, and relaxed it. r²SCAN at 500 eV (PAW, Γ point, dipole correction) then relaxed it for up to 12 steps, towards 0.12 eV/Å. Atoms tagged 0 stayed where the potentials put them, and those tagged 2 moved as one body. The undoped stacks' and crystalline oxides' values were calculated beforehand in the DFT code, with the same PAW files. A threshold shift is the vacuum step of a blank, which is the same stack with a layer of HfO₂, less this stack's.", "check_against_measurements": "This method missed its check: for six elements, differences between mean shifts were 0.32 V off, where 0.25 was allowed and predicting no change gives 0.44. That supports a large change's direction, and not its size. The other quantities are unchecked. No measured shift was compared for Ba. No measured shift was compared for Rb.", "limits": "There is no silicon channel, gate metal or fixed charge, and the layer was put at the interface by hand. The potentials have no explicit long-range electrostatics. PET-MAD's energies favour large dipoles more than r²SCAN's do, so it probably exaggerates differences between layers. The slab's free faces can set its gap. The melt's height is fixed by an assumed volume for each oxide, which the added thickness mostly repeats.", "note": "This is one small glass. Its step scatters from glass to glass by 0.6 to 1.2 V, depending on the layer, so only the mean of many is a prediction. A state's shares are as the DFT code divides it among the atoms, and another division would give other shares.", "zero_of_the_shifts": "The blank only adds HfO₂ to HfO₂, which should shift nothing, yet its vacuum step lies 0.26 ± 0.05 V from that of the stack with no layer, for an unknown cause. So the zero of these shifts is unsure by about that much, and those from the blank were mostly more negative than the measured ones.", "threshold_shift_of_all_cells_V": {"mean": -1.64, "standard_error": 0.106, "cells": 126, "mean_from_the_stack_with_no_layer": -1.378}, "r2SCAN": {"vacuum_step_hafnia_less_silica_eV": 0.708, "slab_gap_eV": 2.746, "highest_filled_state_shares": {"Si": 0.0, "O": 0.93, "Hf": 0.04, "Rb": 0.01, "Ba": 0.02}, "lowest_empty_state_shares": {"Si": 0.1, "O": 0.57, "Hf": 0.0, "Rb": 0.19, "Ba": 0.13}, "threshold_shift_V": -2.181, "largest_force_left_eV_per_angstrom": 0.085, "dopants": {"Ba": {"effective_coordination_number": 5.05, "oxygen_bond_angstrom": 2.648, "share_of_its_oxygens_on_Si": 0.55, "share_of_its_oxygens_on_Hf": 0.45}, "Rb": {"effective_coordination_number": 3.77, "oxygen_bond_angstrom": 2.822, "share_of_its_oxygens_on_Si": 0.67, "share_of_its_oxygens_on_Hf": 0.33}}, "Si_O_Si_bridges": 45, "oxygens_on_one_Si": 6, "O_O_bonds": 0}, "structure_from_the_learned_potentials": {"cell_angstrom": [10.5, 10.5, 30.0], "elements": "Si Si O O O O O Si O O Si O O O Si O O O Si O O Si Si O O O O Si O O O O Si O Si O Si O Si O O O O O Si O Si Si Si O O Si Si O O O O O O Si O O O O O Si O Si Si O Si O O O O Hf O Hf Hf Hf O O O O O O Hf Hf Hf O O O Hf Hf Hf O O O O O Hf O O O O Hf Hf O O Hf O Hf O O O Hf Hf O O O Hf Hf O O Hf O Hf Hf O Hf O Hf O O O O O O O O O O O O Rb Ba Rb O O O Ba O Ba Rb Rb Ba O O", "tags": "00011101010000001100100100011011000111101101111110000000010110110001011022212212211211211212211211212222111122221212121212111122212211111111222211111111111111", "positions_angstrom": [[7.484, 8.54, 6.429], [7.099, 0.85, 6.418], [1.597, 6.34, 6.087], [5.574, 0.658, 12.3], [5.368, 4.529, 12.34], [9.199, 0.987, 19.276], [4.735, 9.194, 9.096], [1.55, 7.787, 11.204], [6.748, 2.186, 5.551], [10.36, 0.664, 11.41], [2.865, 2.581, 6.554], [6.34, 3.605, 7.662], [8.898, 7.745, 6.476], [1.711, 3.65, 6.117], [1.023, 4.974, 6.728], [5.766, 0.5, 7.317], [2.738, 4.973, 12.944], [8.047, 4.58, 12.226], [5.43, 6.338, 6.193], [4.28, 2.982, 5.914], [6.754, 2.578, 11.025], [6.027, 9.98, 8.568], [9.657, 0.68, 8.248], [10.358, 3.152, 11.573], [5.428, 6.012, 7.808], [2.886, 7.628, 8.044], [1.308, 4.886, 8.33], [3.791, 3.998, 12.215], [1.587, 6.413, 10.39], [9.919, 5.189, 6.536], [6.653, 0.229, 9.855], [0.038, 5.505, 12.746], [6.574, 5.019, 8.444], [10.076, 2.051, 9.042], [5.82, 3.424, 6.121], [1.848, 1.898, 10.38], [5.857, 1.239, 10.835], [3.748, 2.535, 12.912], [1.469, 5.938, 13.469], [6.456, 7.503, 5.763], [4.455, 1.517, 10.074], [9.741, 5.133, 10.137], [7.07, 8.876, 7.977], [0.13, 8.529, 11.099], [6.691, 4.116, 11.461], [6.527, 4.986, 10.063], [9.646, 4.115, 12.68], [4.723, 1.332, 13.6], [9.585, 9.813, 10.954], [3.097, 2.569, 8.153], [2.08, 8.963, 5.958], [1.762, 10.338, 6.788], [2.645, 7.499, 6.439], [8.332, 1.097, 7.438], [2.472, 10.2, 8.232], [7.482, 9.965, 5.617], [10.321, 6.966, 8.487], [2.685, 8.746, 10.52], [4.007, 6.961, 5.75], [0.479, 5.743, 9.418], [3.808, 0.146, 14.125], [2.395, 1.121, 6.033], [9.41, 9.996, 9.328], [3.509, 3.864, 10.604], [0.201, 0.15, 7.117], [9.241, 6.435, 7.366], [7.943, 5.784, 8.057], [0.248, 2.011, 10.546], [3.154, 8.936, 8.966], [8.328, 9.364, 11.771], [3.208, 2.495, 9.753], [5.884, 4.93, 5.465], [5.616, 4.218, 22.519], [5.618, 7.718, 22.512], [8.143, 0.724, 22.713], [0.148, 7.741, 20.385], [8.141, 7.723, 22.71], [4.359, 0.718, 24.096], [5.413, 0.726, 20.352], [9.609, 4.22, 24.108], [2.889, 7.715, 22.703], [1.507, 7.634, 18.832], [6.779, 5.953, 20.851], [0.369, 0.731, 22.514], [4.097, 1.048, 18.675], [2.869, 9.495, 16.989], [4.361, 4.216, 24.101], [7.853, 2.44, 18.753], [2.765, 9.376, 18.875], [5.649, 2.47, 24.476], [8.146, 2.562, 16.886], [0.365, 4.218, 22.525], [9.61, 7.721, 24.097], [8.096, 6.054, 18.994], [0.263, 4.345, 20.405], [3.21, 2.464, 24.53], [1.547, 9.411, 20.833], [9.541, 9.436, 20.608], [0.401, 9.473, 24.459], [4.164, 2.482, 20.792], [1.778, 9.469, 22.992], [0.367, 7.717, 22.514], [2.893, 0.721, 22.705], [3.211, 9.466, 24.517], [9.341, 3.734, 19.235], [0.264, 0.562, 20.416], [5.491, 4.246, 20.38], [8.738, 5.814, 17.15], [8.46, 5.976, 24.529], [9.613, 0.722, 24.099], [5.62, 0.728, 22.517], [1.774, 2.468, 23.004], [9.346, 7.784, 18.834], [5.649, 9.469, 24.463], [1.593, 0.739, 18.935], [7.026, 5.971, 23.001], [2.856, 2.485, 19.326], [8.141, 4.221, 22.722], [4.279, 5.961, 20.734], [3.211, 5.971, 24.527], [5.453, 7.755, 20.343], [7.028, 9.473, 23.0], [1.299, 2.494, 20.839], [4.014, 4.208, 18.847], [8.13, 9.533, 18.966], [6.749, 2.483, 20.782], [4.358, 7.716, 24.091], [1.773, 5.965, 23.004], [8.462, 9.472, 24.528], [2.925, 5.963, 19.29], [0.4, 5.973, 24.475], [7.025, 2.472, 23.006], [1.539, 4.282, 18.82], [8.458, 9.607, 17.055], [6.744, 9.504, 20.855], [1.282, 6.031, 15.021], [1.586, 5.981, 20.87], [4.053, 7.551, 18.772], [9.546, 5.978, 20.514], [4.28, 9.513, 20.319], [8.462, 2.471, 24.535], [5.649, 5.97, 24.468], [0.401, 2.468, 24.478], [2.89, 4.217, 22.719], [6.4, 4.375, 15.902], [5.142, 10.467, 16.56], [1.374, 1.141, 13.796], [6.764, 4.328, 18.794], [9.62, 3.349, 14.056], [1.879, 7.423, 12.754], [8.297, 6.998, 10.762], [6.828, 7.73, 18.87], [10.264, 3.993, 16.553], [4.577, 8.48, 12.758], [8.265, 0.916, 14.716], [10.418, 7.923, 16.593], [6.667, 0.632, 18.754], [5.699, 1.914, 14.697]]}, "structure_after_r2SCAN": {"cell_angstrom": [10.5, 10.5, 30.0], "elements": "Si Si O O O O O Si O O Si O O O Si O O O Si O O Si Si O O O O Si O O O O Si O Si O Si O Si O O O O O Si O Si Si Si O O Si Si O O O O O O Si O O O O O Si O Si Si O Si O O O O Hf O Hf Hf Hf O O O O O O Hf Hf Hf O O O Hf Hf Hf O O O O O Hf O O O O Hf Hf O O Hf O Hf O O O Hf Hf O O O Hf Hf O O Hf O Hf Hf O Hf O Hf O O O O O O O O O O O O Rb Ba Rb O O O Ba O Ba Rb Rb Ba O O", "tags": "00011101010000001100100100011011000111101101111110000000010110110001011022212212211211211212211211212222111122221212121212111122212211111111222211111111111111", "positions_angstrom": [[7.484, 8.54, 6.429], [7.099, 0.85, 6.418], [1.597, 6.34, 6.087], [5.518, 0.608, 12.28], [5.347, 4.567, 12.301], [9.162, 1.17, 19.177], [4.735, 9.194, 9.096], [1.541, 7.786, 11.193], [6.748, 2.186, 5.551], [10.359, 0.671, 11.408], [2.865, 2.581, 6.554], [6.34, 3.605, 7.662], [8.898, 7.745, 6.476], [1.711, 3.65, 6.117], [1.023, 4.974, 6.728], [5.766, 0.5, 7.317], [2.713, 4.999, 12.888], [8.041, 4.534, 12.226], [5.43, 6.338, 6.193], [4.28, 2.982, 5.914], [6.716, 2.555, 11.045], [6.027, 9.98, 8.568], [9.657, 0.68, 8.248], [10.374, 3.181, 11.533], [5.428, 6.012, 7.808], [2.886, 7.628, 8.044], [1.308, 4.886, 8.33], [3.771, 4.024, 12.165], [1.57, 6.406, 10.39], [9.919, 5.189, 6.536], [6.65, 0.229, 9.85], [-0.001, 5.525, 12.73], [6.574, 5.019, 8.444], [10.076, 2.051, 9.042], [5.82, 3.424, 6.121], [1.85, 1.894, 10.364], [5.828, 1.213, 10.837], [3.715, 2.546, 12.808], [1.445, 5.944, 13.451], [6.456, 7.503, 5.763], [4.449, 1.511, 10.049], [9.712, 5.132, 10.108], [7.07, 8.876, 7.977], [0.127, 8.533, 11.069], [6.674, 4.093, 11.464], [6.539, 4.959, 10.056], [9.654, 4.102, 12.667], [4.677, 1.372, 13.548], [9.59, 9.821, 10.944], [3.097, 2.569, 8.153], [2.08, 8.963, 5.958], [1.762, 10.338, 6.788], [2.645, 7.499, 6.439], [8.332, 1.097, 7.438], [2.472, 10.2, 8.232], [7.482, 9.965, 5.617], [10.321, 6.966, 8.487], [2.686, 8.733, 10.514], [4.007, 6.961, 5.75], [0.466, 5.741, 9.417], [3.752, 0.227, 14.121], [2.395, 1.121, 6.033], [9.41, 10.0, 9.319], [3.505, 3.893, 10.548], [0.201, 0.15, 7.117], [9.241, 6.435, 7.366], [7.943, 5.784, 8.057], [0.256, 2.009, 10.548], [3.154, 8.936, 8.966], [8.331, 9.368, 11.757], [3.207, 2.496, 9.752], [5.884, 4.93, 5.465], [5.566, 4.402, 22.406], [5.569, 7.903, 22.4], [8.094, 0.909, 22.6], [0.113, 7.918, 20.282], [8.091, 7.907, 22.597], [4.31, 0.903, 23.983], [5.357, 0.915, 20.254], [9.56, 4.405, 23.995], [2.84, 7.9, 22.59], [1.451, 7.81, 18.695], [6.731, 6.146, 20.727], [0.319, 0.916, 22.402], [4.076, 1.273, 18.551], [2.86, 9.679, 16.877], [4.311, 4.401, 23.989], [7.794, 2.612, 18.69], [2.715, 9.536, 18.76], [5.6, 2.655, 24.363], [8.035, 2.739, 16.806], [0.315, 4.403, 22.412], [9.56, 7.906, 23.984], [8.042, 6.227, 18.918], [0.222, 4.528, 20.305], [3.16, 2.649, 24.418], [1.505, 9.592, 20.701], [9.506, 9.619, 20.498], [0.351, 9.658, 24.346], [4.107, 2.675, 20.686], [1.728, 9.654, 22.879], [0.318, 7.902, 22.402], [2.844, 0.906, 22.593], [3.161, 9.651, 24.404], [9.285, 3.912, 19.147], [0.238, 0.747, 20.306], [5.429, 4.432, 20.279], [8.67, 5.981, 17.049], [8.41, 6.161, 24.417], [9.563, 0.907, 23.987], [5.57, 0.913, 22.404], [1.724, 2.653, 22.892], [9.287, 7.955, 18.746], [5.599, 9.654, 24.351], [1.556, 0.917, 18.808], [6.976, 6.155, 22.889], [2.815, 2.676, 19.213], [8.091, 4.406, 22.609], [4.225, 6.142, 20.61], [3.161, 6.156, 24.415], [5.404, 7.935, 20.232], [6.978, 9.658, 22.887], [1.257, 2.677, 20.713], [3.971, 4.392, 18.718], [8.092, 9.711, 18.903], [6.7, 2.664, 20.662], [4.308, 7.9, 23.979], [1.723, 6.15, 22.891], [8.412, 9.656, 24.415], [2.877, 6.142, 19.166], [0.35, 6.158, 24.363], [6.976, 2.657, 22.894], [1.479, 4.472, 18.695], [8.394, 9.765, 16.963], [6.7, 9.682, 20.734], [1.301, 6.016, 15.005], [1.539, 6.165, 20.744], [4.014, 7.727, 18.65], [9.504, 6.156, 20.407], [4.237, 9.702, 20.179], [8.412, 2.656, 24.423], [5.599, 6.154, 24.355], [0.352, 2.653, 24.366], [2.84, 4.402, 22.606], [6.161, 4.503, 15.986], [5.169, 10.621, 16.545], [1.306, 1.191, 14.084], [6.713, 4.505, 18.708], [9.676, 3.33, 14.03], [1.839, 7.434, 12.747], [8.31, 6.971, 10.924], [6.775, 7.912, 18.754], [10.183, 4.115, 16.54], [4.474, 8.472, 13.039], [8.206, 1.046, 14.74], [10.289, 8.026, 16.507], [6.628, 0.801, 18.667], [5.673, 2.024, 14.581]]}, "run_times": ["melt and quench of 2 cells with the learned potential PET-MAD, 64 runs (158 atoms): 2,030 to 7,822 s each on 4 vCPUs (AMD EPYC, Intel Xeon).", "r²SCAN relaxation, 126 runs (158 atoms): 132 to 1,208 s each on 16 vCPUs (AMD EPYC, Intel Xeon).", "HSE06 single point, 4 runs (158 atoms): 403 to 913 s each on 16 vCPUs (AMD EPYC, Intel Xeon)."]}